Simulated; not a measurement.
{"property": "core-level binding energies and their shifts (XPS)", "surface": "Si(100)-(2×1), with one OH and one H on each dimer, and every OH on the same side of the row", "species": "HexSH (hexanethiol), adsorbed whole. No atom of it is within bonding distance of the surface. It donates 1 hydrogen bond and accepts 1 hydrogen bond.", "structure_from": "r²SCAN+rVV10 in our DFT code relaxed it, after a search with a learned potential. It's the lowest structure found in which the adsorbate stays whole, and its reactions, which may lead lower, weren't searched for. In that functional it lies at -0.75 eV from the clean slab and the free adsorbate.", "series": ["Core levels after adsorption of H2S and the thiols, RSH, on Si(100)-(2×1), with one OH and one H on each dimer, and every OH on the same side of the row, changing the group R", "Core levels after adsorption of HexSH on Si(100), changing how the surface is ended"], "slab": "The slab was cut from the bulk crystal, with 7 atomic layers and an H-capped back. The lowest 2 layers and their H are held. The best arrangements from annealing with the learned potential PET-MAD-S were at most 0.01 eV lower in DFT. Here its cell has 56 Si, 38 H, 4 O, 6 C and S in all, on 1.18 nm², which makes 0.85 of the added species per nm². The clean face is metastable, as a rearranged form of a slab of 84 atoms lies about 0.8 eV lower in r²SCAN+rVV10.", "definition": "A binding energy is the energy that takes one electron out of that atom's core shell, with the other electrons relaxed and the nuclei held, as in the main line of an X-ray photoelectron spectrum (XPS). It counts from the clean face's vacuum level, with the substrate's own lines held where they are on the clean face, as spectra are aligned in practice. A measured spectrum counts from the sample's Fermi level, and so lies several eV lower, so it's the distances between the lines here, the substrate's included, that compare with one. A shift is this line less the other, so that a positive one is a higher binding energy. Its initial-state part is the change in the depth of the shell's Kohn–Sham level without a hole, and its final-state part is the rest, which is negative where the hole is better screened. Satellites, multiplets and vibrations are left out.", "method": "Plane-wave PAW DFT in VASP 6.6.1, in r²SCAN, HSE06 and PBEsol, all on that one structure, with a cutoff of 450 eV, real-space projectors, Gaussian smearing of 0.05 eV, a shifted 2×2 mesh, and the Coulomb kernel cut off across the vacuum. The PAW files are Si_GW, H, O, C and S_GW. Each energy is the difference of two self-consistent total energies, with and without the hole (ΔSCF). The hole is spherical and has no spin, and the rest of the core is frozen. The runs have no spin. The electron leaves the slab. Our own classical correction turns the thin slab, with a hole in every cell, into a thick solid with one hole. It treats the hole as a charge in a layered dielectric (after Komsa and Pasquarello, Phys. Rev. Lett. 110, 095505, 2013), whose permittivity is the slab's own answer to a field in r²SCAN. With a hole the bands' fillings are held, with few or no empty bands, so VASP's warnings of too few bands and of their order are expected. The energy is minimised until a step gains under 3 meV, or for at most 16 steps (twice, if those still gain over 30), in PBEsol from the ground state's orbitals, and then in each other functional from the last one's. That aims at the state which grows out of the ground state, though where the hole pulls an empty level down, electrons can drift into it. HSE06 took one point of that mesh, plus r²SCAN's change from there to the whole mesh. Charges are Bader's, from critic2, and count the hole's own. They're only a rough guide to a shift, since a hole makes its atom's basin swell, and the border between two atoms of one element moves easily. So a species' gain of Bader electrons overstates what the hole draws from the slab, most of all where its atom is bonded to the surface. A bond here is a distance within about 0.4 Å of the sum of two covalent radii.", "scale": "The calculation gives only differences, so each functional is made to match one measured line of each element, which no shift depends on: S 2p3/2 at 170.2 eV in H2S gas (as given by Jolly, 1980); C 1s at 290.84 eV in CH4 gas (as given by Wang and Chong, 2025); Si 2p3/2 at 107.1 eV in SiH4 gas (our estimate from the 107.3 eV that Ozaki et al., 2016 give for Si 2p, which we take for the doublet's centre).", "known_errors": "Our lab check was on bare and ended faces of Si, Ge, diamond and SiC, small organic molecules on Si and Ge, and bare III–V faces. r²SCAN missed 31 measured shifts between two lines of one element in one sample by 0.12 eV on average, or 25% of their mean size (HSE06 by 0.12 eV and PBEsol by 0.14 eV), and by 0.6 at most, and had the right sign in 24 of the 25 of 0.2 eV or more. It missed 6 distances between lines of unlike elements by 0.17 eV on average, or 0.06% (HSE06 by 0.16 eV and PBEsol by 0.24 eV), and by 0.3 at most. In a change of those from one species or surface to another it missed by 0.23 eV, or 25% of the changes' mean size. That met our own marks. It had no case like this one, with such a species on this sort of substrate, so these values' errors may be larger. On the molecules by which we chose the PAW files, r²SCAN's shifts differed on average from those of all-electron PySCF, whose whole core relaxes, by 0.29 eV for S (6%; 6 molecules; 0.05 eV in the final-state part alone), 0.05 eV for C (1%; 10 molecules; 0.03 eV in the final-state part alone) and 0.18 eV for Si (7%; 6 molecules; 0.11 eV in the final-state part alone). In tests on a few insulators and semiconductors, a line moved by 0.03 eV on average and 0.16 at most with the holes twice as far apart, at the same coverage (21 holes, in PBEsol); by 0.03 eV on average and 0.10 at most with a thicker slab (9 holes, in PBEsol); by 0.01 eV on average and 0.08 at most with a finer k-mesh (15 holes, in PBEsol); by 0.03 eV on average and 0.13 at most with a cutoff of 600 eV and exact projectors (9 holes, in r²SCAN). No shift of a surface species from a free molecule was checked against measurements, and such a one also has the error of the face's vacuum level. The lines are for this coverage, and include the field of the species in the other cells. In three PBEsol tests outside metals, a quarter of the coverage moved a line by 0.14 to 0.37 eV, or 14 to 27% of the species' change to the vacuum level. A line also depends on its structure: bonds 0.02 Å shorter moved one molecule's Hf 4f by 0.22 eV.", "substrate": {"about": "Its own lines are of a hole on one atom near the clean slab's middle, which is only 6 Å under its outermost atoms, moved by their initial-state shifts to the mean of that element's atoms there.", "binding_energy_eV": {"Si 2p3/2": {"r²SCAN": 103.57, "HSE06": 103.68, "PBEsol": 103.71}}, "standard_deviation_of_those_atoms'_levels_in_r²SCAN_eV": {"Si": 0.15}, "electronic_permittivity_in_the_slab's_middle_in_r²SCAN": 11.2, "change_of_the_vacuum_level_from_the_clean_face's_in_r²SCAN_eV": -0.05}, "lines": [{"line": "S 2p3/2", "atom": "S1", "which_is": "S in HexSH (which has no bond to the surface), bonded to H and C", "atoms_like_it_with_itself": 1, "bond_lengths_ang": {"H": [1.35], "C": [1.83]}, "hydrogen_bonds": ["accepted from O, 2.20 Å from the H", "donated to O, 2.18 Å from the H"], "height_over_the_clean_face's_outermost_heavy_atom_ang": 2.3, "binding_energy_eV": {"r²SCAN": 167.9, "HSE06": 167.92, "PBEsol": 167.9}, "in_r²SCAN": {"bader_charge_without_and_with_the_hole_e": [-0.09, -0.04], "species'_gain_of_bader_electrons_with_the_hole": 0.13, "correction_for_the_hole's_images_already_included_eV": 3.24}}, {"line": "C 1s", "atom": "C2", "which_is": "C in HexSH (which has no bond to the surface), bonded to 2 H, C and S", "atoms_like_it_with_itself": 1, "bond_lengths_ang": {"H": [1.09, 1.09], "C": [1.52], "S": [1.83]}, "height_over_the_clean_face's_outermost_heavy_atom_ang": 2.8, "binding_energy_eV": {"r²SCAN": 290.17, "HSE06": 290.2, "PBEsol": 290.17}, "in_r²SCAN": {"bader_charge_without_and_with_the_hole_e": [-0.07, -1.05], "species'_gain_of_bader_electrons_with_the_hole": 0.08, "correction_for_the_hole's_images_already_included_eV": 3.33}}, {"line": "C 1s", "atom": "C3", "which_is": "C in HexSH (which has no bond to the surface), bonded to 2 H and 2 C", "atoms_like_it_with_itself": 4, "bond_lengths_ang": {"H": [1.1, 1.1], "C": [1.52, 1.53]}, "height_over_the_clean_face's_outermost_heavy_atom_ang": 2.5, "binding_energy_eV": {"r²SCAN": 289.17, "HSE06": 289.2, "PBEsol": 289.2}, "in_r²SCAN": {"bader_charge_without_and_with_the_hole_e": [0.05, -1.05], "species'_gain_of_bader_electrons_with_the_hole": 0.06, "range_of_the_like_atoms'_initial-state_shifts_from_this_one_eV": [-0.05, 0.19], "correction_for_the_hole's_images_already_included_eV": 3.33}}, {"line": "C 1s", "atom": "C4", "which_is": "C in HexSH (which has no bond to the surface), bonded to 3 H and C", "atoms_like_it_with_itself": 1, "bond_lengths_ang": {"H": [1.09, 1.09, 1.09], "C": [1.52]}, "height_over_the_clean_face's_outermost_heavy_atom_ang": 2.7, "binding_energy_eV": {"r²SCAN": 289.22, "HSE06": 289.24, "PBEsol": 289.2}, "in_r²SCAN": {"bader_charge_without_and_with_the_hole_e": [0.07, -1.09], "species'_gain_of_bader_electrons_with_the_hole": 0.05, "correction_for_the_hole's_images_already_included_eV": 3.36}}], "structure": {"about": "In Å, with z along the outward normal. The atoms with lines are numbered, and the rest of the species and the slab's nearest atoms follow.", "cell_ang": [[10.872, 0.0, 0.0], [0.0, 10.872, 0.0], [0.0, 0.0, 25.0]], "atoms": ["S1 0.00 0.00 0.00", "C2 -0.85 1.53 0.54", "C3 -1.61 4.54 0.24", "C4 -1.45 7.06 0.46", "C -2.37 5.85 0.40", "C -2.54 3.35 0.01", "C -1.85 2.08 -0.48", "H -2.02 7.99 0.59", "H -0.87 7.16 -0.46", "H -0.75 6.99 1.29", "H -3.07 5.96 -0.44", "H -2.99 5.80 1.31", "H -0.92 4.62 -0.61", "H -0.98 4.37 1.12", "H -3.28 3.63 -0.75", "H -3.11 3.14 0.92", "H -1.32 2.28 -1.41", "H -2.60 1.31 -0.70", "H -0.08 2.25 0.78", "H -1.35 1.25 1.47", "H 0.76 0.61 -0.93", "H -1.94 5.07 -2.43", "O 1.13 2.30 -2.25", "H -1.44 -0.65 -1.53", "H -4.71 2.33 -2.40", "H 0.75 7.75 -2.40", "O -2.05 -0.91 -2.26", "H 1.71 3.03 -1.99", "O -4.40 -3.20 -2.26", "H -3.82 -2.51 -1.93", "Si 1.43 1.75 -3.80", "H 3.48 -0.35 -2.40", "Si -2.33 5.44 -3.83"]}, "run_times": ["the ground state of a slab in VASP, in PBEsol and then r²SCAN, with its answer to a field (105 atoms): 502 s on 16 vCPUs (AMD EPYC).", "the ground state of a slab in VASP, in PBEsol and then r²SCAN and then HSE06 (105 atoms): 484 s on 16 vCPUs (AMD EPYC).", "a core hole of a slab in VASP, in PBEsol and then r²SCAN, 4 runs (105 atoms): 266 to 394 s each on 16 vCPUs (AMD EPYC, Intel Xeon).", "a core hole of a slab in VASP, in PBEsol and then r²SCAN and then HSE06, 4 runs (105 atoms): 320 to 429 s each on 16 vCPUs (AMD EPYC, Intel Xeon)."]}